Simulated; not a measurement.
{"formula": "CuInAl4Se8", "space_group": "C2", "property": "large polarons", "method": {"name": "r²SCAN, by Fröhlich's model and Feynman's solution of it, from the band masses, the Born charges and the vibrations at Γ", "program": "dft", "known_error": "In our tests on six simple semiconductors and halides, the electrons' coupling lay within 20% of the value that follows from measurements in five (listed by Devreese, arXiv:cond-mat/0004497) and was half of it in CuCl (whose measured phonon we took from memory), and holes, edges of d or f bands and compounds of Pb, Bi or Po weren't tested."}, "notes": ["Spin–orbit coupling is left out. Where an edge is made of the levels of In or Se, other than s levels, it can change that carrier's mass severalfold, and the other values change with the mass.", "Masses are in electron masses, at the polar phonons' energy from each band edge, and α is the Fröhlich coupling. The model leaves out short-range forces, which can trap a carrier whatever its α.", "Here k is in the reciprocal vectors of the cell that is given.", "The remaining notes are on the crystal's structure and ground state.", "r²SCAN puts Cu's and Ag's filled d levels too high, so such a compound's gap is typically 0.6 to 1.1 eV too narrow, and can close."], "caution": "Some of these results are doubtful; see the notes after them.", "structure": {"cell": {"a": 7.99, "b": 10.883, "c": 7.978, "beta": 90.19}, "sites": [["Cu", "2a", 0, 0, 0], ["In", "2b", 0, 0.5038, 0.5], ["Al", "2a", 0, 0.5122, 0], ["Al", "2b", 0, 0.9911, 0.5], ["Al", "4c", 0.2408, 0.7522, 0.2392], ["Se", "4c", 0.0049, 0.3655, 0.233], ["Se", "4c", 0.0053, 0.8722, 0.7486], ["Se", "4c", 0.2315, 0.139, 0.4965], ["Se", "4c", 0.2495, 0.6289, 0.9953]], "relaxed_in": "r²SCAN", "starting_structure": "a guess, made by putting other elements into another crystal's structure, and relaxing or resizing it with learned potentials"}, "values": {"electron_frohlich_coupling": 0.517, "electron_polaron_binding_meV": 17, "electron_polaron_mass_m_e": 0.26, "hole_frohlich_coupling": null, "hole_polaron_binding_meV": null, "hole_polaron_mass_m_e": null, "mean_longitudinal_polar_phonon_meV": 32}, "ground_state": {"method": "r²SCAN", "program": "dft", "energy_above_hull_meV_per_atom": 0, "magnetic_order": "none"}, "notes_on_the_results": {"notes": ["ε∞ is 6.19 and ε₀ is 8.92, and 1/ε∞ − 1/ε₀, as a mean over directions, is 0.0493. The longitudinal polar modes that screen most lie between 9 and 51 meV. One mean stands for them only roughly.", "Electrons, at Γ: the conductivity mass is 0.24, and α uses ⟨√m⟩² = 0.23. Summed over the polar modes, α is 0.52, and with a mean phonon of 32 meV the length √(ħ/2mω) is 22.6 Å. The polaron is bound by 16.6 meV, and its mass is 0.26.", "Holes, at Γ: the conductivity mass is 3.1, and α uses ⟨√m⟩² = 3.0, over 2 bands. Summed over the polar modes, α is 1.84, and with a mean phonon of 32 meV the length √(ħ/2mω) is 6.4 Å. The polaron is bound by 59.9 meV, and its mass is 4.7. With the band's anisotropy, the coupling adds to the polaron's mass, to first order, as α = 2.14 would in a round band. The bands' mixing, which is left out, would make the polaron heavier. By direction and band, the masses run from about 0.57 to 21 or more, so one mass stands for them only roughly. The conductivity mass and the polaron's mass are unsure, since they depend on how the band is interpolated and averaged between the calculated directions. None of these numbers for the holes counts as a value, since in r²SCAN another valley at a point near k = (0.58, 0.02, −0.4), or a flat stretch of the band, lies within 0.05 eV of their edge, and the model leaves that out.", "Each band within 0.12 eV of an edge is calculated out to 0.4 Å⁻¹ from it, and interpolated smoothly between the calculated directions. The conductivity mass is from the carriers' mean squared speed in those bands, by Boltzmann's weights. Their kT is set to two fifths of the phonons' energy, so that a parabolic band's current would be carried at that energy.", "For the coupling and the range of masses, a band is taken as a parabola in each direction, which understates α and the polaron's mass where it flattens further out. Where it doesn't reach the phonons' energy, the parabola is fitted where it comes nearest to that, and is rough. In the coupling, a split-off band counts by its Boltzmann factor at 300 K, or is left out if it's over 0.04 eV away and flat in some direction. A polaron's mass is the conductivity mass times the factor that Feynman's whole solution gives for the ellipsoid that best fits its band.", "With so narrow a calculated gap, ε∞ and a light band's mass can be far off, and the polarons' values with them."]}, "run_times": {"this_property": ["r²SCAN DFPT Γ-point phonons, permittivity and Born charges with their ground state (14 atoms, 60 k-points, further k-points of its own for the field's response): 2.1 min on 16 vCPUs (AMD EPYC).", "r²SCAN single point with band energies, 4 runs (14 atoms, 60 k-points): from 8 s (bands at 38 k-points) to 44 s (bands at 60 k-points) on 16 vCPUs, summing to 1.8 min.", "Together these used 62 vCPU-minutes."]}}